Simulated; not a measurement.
{"formula": "Nb2Cr3Ir", "space_group": "P6_3/mmc", "property": "electric field gradients and quadrupole couplings", "method": {"name": "r²SCAN", "program": "dft", "known_error": "These runs use the DFT code's usual PAW data, as the ground state did."}, "notes": ["The gradients are for atoms at rest. Vzz is the tensor's principal value of largest size. A coupling is the size of eQVzz/h, for the isotope's tabulated quadrupole moment Q (Stone, IAEA, INDC(NDS)-0833, 2021).", "Spin–orbit coupling is left out, which can move the gradients at and beside Ir. In our tests it moved some heavy elements' by next to nothing, and Bi's in Bi₂Se₃ by over half.", "The remaining notes are on the crystal's structure and ground state.", "r²SCAN puts the magnetic metals Cr, Fe and Co too low in energy beside many of their compounds, so one that has been made can seem unstable, most of all where that element is among its competing phases.", "A non-collinear magnetic order, of which none was calculated, may be lower.", "r²SCAN can give a metal moments that are too large, or that the real one lacks, and can choose the wrong order."], "caution": "Some of these results are doubtful; see the notes after them.", "structure": {"cell": {"a": 4.94, "c": 8.312}, "sites": [["Nb", "4f", "1/3", "2/3", 0.0675], ["Cr", "6h", 0.8253, 0.6506, 0.25], ["Ir", "2a", 0, 0, 0]], "relaxed_in": "r²SCAN", "starting_structure": "a calculated one from the Alexandria database"}, "values": {"sites": {"Nb": {"Vzz_1e21_V_per_m2": 1.73, "asymmetry": 0.8, "isotope": "93Nb", "quadrupole_coupling_size_MHz": 13.4, "highest_NQR_line_MHz": 2.12}, "Cr": {"Vzz_1e21_V_per_m2": -1.71, "asymmetry": 0.42, "isotope": "53Cr", "quadrupole_coupling_size_MHz": 6.21, "highest_NQR_line_MHz": 3.19}, "Ir": {"Vzz_1e21_V_per_m2": -12.5, "asymmetry": 0.3, "Vzz_axis": "along c", "isotope": "191Ir", "quadrupole_coupling_size_MHz": 247, "highest_NQR_line_MHz": 125}}}, "ground_state": {"method": "r²SCAN", "program": "dft", "energy_above_hull_meV_per_atom": 155, "magnetic_order": "antiferromagnetic"}, "notes_on_the_results": {"notes": ["By Löwdin's projections in the DFT code, Ir's d orbitals hold 7.87 electrons, and dxy + dx²−y² − (dxz + dyz)/2 − dz² is −0.03, with z along the axis of Vzz. These counts move charge from anions to cations, so they compare only between sites with like neighbours, and to about 0.03 electron. A positive imbalance makes Vzz more positive, but uneven p orbitals, which aren't counted, often outweigh it.", "The gradient at Ir is less sure than the known error says.", "At Nb and Cr, a coarser mesh of k-points may change the gradient by up to a quarter, or by 0.04 × 10²¹ V/m² where it is small.", "The gradients are those of the magnetic state, whose order, uneven filling of the orbitals or slight distortion can give a site a gradient or an asymmetry that the structure's symmetry forbids. Where it makes a site's atoms differ, the largest is given. Vzz runs from −1.71 to −0.45 at Cr. An NQR line leaves out the hyperfine field of that order, which would split it.", "The remaining notes are on the crystal's structure and ground state.", "In its magnetic order, a distortion strains the crystal by up to 2.2% and shifts atoms by up to 0.05 Å, which is averaged out in the structure that is given."]}, "run_times": {"this_property": ["r²SCAN single point with electric field gradients (12 atoms, 1,024 k-points, spin-polarised): 1.8 min on 16 vCPUs (Intel Xeon).", "r²SCAN single point with electric field gradients on a coarser k-mesh as a check (12 atoms, 500 k-points, spin-polarised): 2.8 min on 4 vCPUs (Intel Xeon).", "r²SCAN single point (12 atoms, 600 k-points, spin-polarised): 1.8 min on 16 vCPUs (AMD EPYC).", "Together these used 68 vCPU-minutes."]}}